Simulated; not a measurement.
{"formula": "ZrW2O8", "space_group": "P2_13", "property": "relaxed structure and ground state", "method": {"name": "rev-vdW-DF2", "program": "VASP 6.6.1", "in_general": "The crystal is relaxed with density functional theory in VASP, a plane-wave PAW code, using rev-vdW-DF2, a nonlocal van der Waals functional, with spin. DFT starts from a learned potential's guess (PET-MAD or PET-OMat) where that lies near the starting structure, and from the starting structure too where the guess goes far. A few collinear magnetic orders are tried wherever a moment survives, and the relaxation keeps the starting symmetry unless such an order lowers it. All this is at 0 K, for perfectly ordered crystals, without zero-point energy, spin–orbit coupling or a Hubbard U. VASP gives the energies, forces and stresses, and our own optimiser moves the atoms and the cell, with the stress corrected for the finite cutoff."}, "values": {"volume_Å3_per_atom": 17.95, "density_g_per_cm3": 4.93, "formation_energy_eV_per_atom": -2.576, "band_gap_eV": 3.64, "least_direct_gap_eV": 3.71, "magnetic_order": "none"}, "structure": {"cell": {"a": 9.244}, "sites": [["Zr", "4a", 0.2514, 0.2514, 0.2514], ["W", "4a", 0.5919, 0.5919, 0.5919], ["W", "4a", 0.8503, 0.8503, 0.8503], ["O", "4a", 0.4839, 0.4839, 0.4839], ["O", "4a", 0.7411, 0.7411, 0.7411], ["O", "12b", 0.0371, 0.8065, 0.8174], ["O", "12b", 0.0441, 0.3027, 0.1885]], "relaxed_in": "rev-vdW-DF2", "starting_structure": "a measured one from the Crystallography Open Database", "before_relaxation": {"space_group": "P2_13", "cell": {"a": 9.155}, "sites": [["Zr", "4a", 0.2515, 0.2515, 0.2515], ["W", "4a", 0.5913, 0.5913, 0.5913], ["W", "4a", 0.8509, 0.8509, 0.8509], ["O", "4a", 0.4833, 0.4833, 0.4833], ["O", "4a", 0.7414, 0.7414, 0.7414], ["O", "12b", 0.0381, 0.8058, 0.82], ["O", "12b", 0.0427, 0.3026, 0.1883]]}}, "measured": ["Measured at an unlisted temperature: a = 9.155 Å (Acta Crystallographica C 51, 2210, 1995; COD 1000396). The relaxed volume is 2.9% larger. In the measured cell, the relaxed fractional coordinates put every atom within 0.03 Å of its measured place."], "notes_on_the_results": {"notes": ["Relaxed ZrW₂O₈: space group P2_13, 44 atoms in the primitive cell, 17.95 Å³ per atom, 4.93 g/cm³", "Neighbours: Zr has 6 O (3 at 2.06 and 3 at 2.12 Å) [ZrO₆ octahedron]. W1 has 5 O (1 at 1.73, 3 at 1.82 and 1 at 2.39 Å). W2 has 4 O (1 at 1.75 and 3 at 1.80 Å) [WO₄ tetrahedron]. O1 has 1 W at 1.73 Å. O2 has 2 W at 1.75 and 2.39 Å (180° apart). O3 and O4 have 1 W at 1.80 to 1.82 Å and 1 Zr at 2.06 to 2.12 Å (W–O–Zr 155 to 173°). The shortest Zr–W distance is 3.79 Å.", "Formation energy: −2.576 eV per atom, from hcp Zr (space group P6_3/mmc), bcc W (space group Im-3m) and O₂ molecules.", "Magnetism: no moments survive from a start with parallel spins.", "Band gap (rev-vdW-DF2): 3.64 eV, indirect, from R to a point near k = (0.43, 0, 0). The least direct gap is 3.71 eV, at a point near k = (0.43, 0, 0). Here k is in the reciprocal axes of the conventional cell."]}, "run_times": {"this_calculation": ["The learned potential PET-MAD, first guess at the structure, which DFT may not use (44 atoms): 13 s on 4 vCPUs (Intel Xeon).", "VASP, rev-vdW-DF2 single point, 2 runs (44 atoms): 4.5 min (2×2×2 k-mesh, spin-polarised, light settings) and 6.2 min (32 k-points) on 32 vCPUs.", "The learned potential PET-OMat, finite-difference Hessian to precondition DFT's relaxation (44 atoms): 13 s on 4 vCPUs (AMD EPYC).", "VASP, rev-vdW-DF2 relaxation (44 atoms, 2×2×2 k-mesh, 5 steps): 29 min on 32 vCPUs (Intel Xeon).", "VASP, rev-vdW-DF2 single point with band energies (44 atoms, 3×3×3 k-mesh, bands at 88 k-points): 42 min on 32 vCPUs (AMD EPYC).", "Together these used 44 vCPU-hours."]}}